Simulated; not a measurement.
{"formula": "CaY3Ag2", "space_group": "Pmc2_1", "property": "plasma frequency and Fermi velocity", "method": {"name": "r²SCAN", "program": "The DFT code and BoltzTraP2 26.3.1", "known_error": "In our tests on 28 metals, its plasma frequencies missed the measured ones by 13% in the median and were mostly too high, most of all in the magnets Fe and FeSn, at 1.7 and 2.6 times the measured."}, "notes": ["BoltzTraP2 interpolated the bands from 280 irreducible k-points. The sums over the Fermi surface are at 300 K, without spin–orbit coupling. The plasma frequency is Drude's, unscreened. All electrons are taken to have one mean free path λ, which isn't calculated. Correlations that make electrons heavier are left out."], "values": {"plasma_frequency_eV": 2.0, "rms_fermi_velocity_1e5_m_per_s": 2.16, "resistivity_times_mean_free_path_1e-16_ohm_m2": 29.1, "lowest_plasma_frequency_eV": 1.39, "highest_plasma_frequency_eV": 2.82, "resistivity_times_mean_free_path_along_best_axis_1e-16_ohm_m2": 15.6, "resistivity_times_mean_free_path_along_worst_axis_1e-16_ohm_m2": 54.7}, "structure": {"cell": {"a": 5.047, "b": 9.074, "c": 7.298}, "sites": [["Ca", "2a", 0, 0.0717, 0], ["Y", "2a", 0, 0.3324, 0.372], ["Y", "2b", 0.5, 0.1778, 0.6679], ["Y", "2b", 0.5, 0.4313, 0.0418], ["Ag", "2a", 0, 0.3563, 0.7728], ["Ag", "2b", 0.5, 0.1498, 0.2683]], "relaxed_in": "r²SCAN", "starting_structure": "a calculated one from the Alexandria database"}, "ground_state": {"method": "r²SCAN", "program": "dft", "energy_above_hull_meV_per_atom": 25, "magnetic_order": "none"}, "notes_on_the_results": {"notes": ["The plasma frequency is 2.82 eV along a, 1.46 along b and 1.39 along c, with a root mean square of 2.00. On their own k-mesh, these sums have 0.91 states per eV and atom at the Fermi level.", "The resistivity times λ is 15.6 × 10⁻¹⁶ Ω m² along a, 48.7 along b and 54.7 along c, with a harmonic mean of 29.1."]}, "run_times": {"this_property": ["r²SCAN single point with band energies, 5 runs (12 atoms, 144 k-points): from 19 s (bands at 52 k-points) to 55 s (bands at 320 k-points) on 16 vCPUs (AMD EPYC), summing to 3.0 min.", "BoltzTraP2, band interpolation and Boltzmann transport, 3 runs (12 atoms, 9 bands): from 2 s (52 irreducible k-points) to 3 s (120 irreducible k-points) on 4 vCPUs (AMD EPYC), summing to 7 s.", "Together these used 48 vCPU-minutes."]}}